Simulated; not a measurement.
{"formula": "KMn5(SeO3)6", "space_group": "C2/c", "property": "relaxed structure and formation energy", "method": {"name": "r²SCAN+U (U = 1.7 eV on Mn)", "program": "dft", "known_error": "On oxides and halides with a U in our tests, it missed measured formation enthalpies by 0.03 eV per atom and volumes by 1% on average. Its competing phases and elements may have used any of our builds. Put on one zero, their energies agreed within 0.13 meV per atom in nine of ten, but about one magnetic run in fifty ended in another state."}, "notes": ["A learned potential took the relaxation's first steps, and DFT finished it. No distortion of lower symmetry was looked for, except any that an order of spins or orbitals brings, so the crystal may be unstable against one.", "The hull is built from a list of measured and predicted phases of these elements, in the same method. Most of those were relaxed by a learned potential and then loosely by DFT, which in a few left the potential's cell as it was.", "The energies of the metals with a U, and of O₂, F₂ and Cl₂, each have a shift that is fitted to measured formation enthalpies.", "A label such as Mn1 counts that element's sites, in the structure's order.", "The formation energy is relative to bcc K, Mn's fitted energy, trigonal Se and O₂'s fitted energy.", "Our list of phases has no other structure of this formula, so none was compared.", "In our tests on oxides of divalent Mn or Ni, the gap in r²SCAN with a U was mostly too narrow, by up to 1.8 eV.", "r²SCAN+U can choose the wrong magnetic order, or give one to a crystal that really has none."], "caution": "Some of these results are doubtful; see the notes after them.", "structure": {"cell": {"a": 17.701, "b": 10.259, "c": 9.637, "beta": 91.6}, "sites": [["K", "4e", 0, 0.0007, 0.25], ["Mn", "4e", 0, 0.3856, 0.25], ["Mn", "8f", 0.1693, 0.4996, 0.1632], ["Mn", "8f", 0.1852, 0.1877, 0.7484], ["Se", "8f", 0.0353, 0.3508, 0.915], ["Se", "8f", 0.1501, 0.2371, 0.4086], ["Se", "8f", 0.1922, 0.1149, 0.0839], ["O", "8f", 0.0578, 0.2486, 0.3458], ["O", "8f", 0.0703, 0.4783, 0.8132], ["O", "8f", 0.0775, 0.3903, 0.0708], ["O", "8f", 0.0825, 0.2214, 0.8555], ["O", "8f", 0.1467, 0.0211, 0.6366], ["O", "8f", 0.1509, 0.312, 0.5668], ["O", "8f", 0.1973, 0.3453, 0.3108], ["O", "8f", 0.2279, 0.3789, 0.8119], ["O", "8f", 0.2293, 0.0731, 0.9267]], "relaxed_in": "r²SCAN+U (U = 1.7 eV on Mn)", "before_relaxation": {"source": "a calculated one from the Materials Project", "space_group": "C2/c", "cell": {"a": 18.075, "b": 10.436, "c": 9.764, "beta": 91.41}, "sites": [["K", "4e", 0, 0.0004, 0.25], ["Mn", "4e", 0, 0.3865, 0.25], ["Mn", "8f", 0.1686, 0.4994, 0.1667], ["Mn", "8f", 0.1871, 0.1885, 0.7493], ["Se", "8f", 0.0372, 0.3491, 0.9158], ["Se", "8f", 0.1492, 0.2381, 0.411], ["Se", "8f", 0.193, 0.1124, 0.0831], ["O", "8f", 0.0574, 0.249, 0.3487], ["O", "8f", 0.0709, 0.4761, 0.8115], ["O", "8f", 0.0782, 0.3901, 0.0724], ["O", "8f", 0.0846, 0.2194, 0.8576], ["O", "8f", 0.148, 0.0238, 0.6359], ["O", "8f", 0.1515, 0.313, 0.5697], ["O", "8f", 0.1967, 0.3442, 0.3109], ["O", "8f", 0.2281, 0.3791, 0.8112], ["O", "8f", 0.2309, 0.0728, 0.9253]]}}, "values": {"formation_energy_eV_per_atom": -1.457, "energy_above_hull_meV_per_atom": 0, "band_gap_eV": 0.73, "gap_is_direct": true, "least_direct_gap_eV": 0.73, "density_g_per_cm3": 4.08, "volume_Å3_per_atom": 14.58, "magnetic_order": "antiferromagnetic", "kind_of_order_is_decided_in_this_method": true, "net_moment_μB_per_formula_unit": 0.0, "dimensions_of_bonding": 3, "is_polar": false, "nearest_neighbours_Å": {"Se–O": 1.68, "Mn–O": 1.96, "K–O": 2.85}, "neighbours": {"K": "6 O (2 at 2.85 and 4 at 2.88 Å)", "Mn1": "6 O (4 at 1.96 and 2 at 2.24 Å) [MnO₆ octahedron, uneven bonds, angles 80 to 98°]", "Mn2 and Mn3": "6 O at 2.12 to 2.31 Å [MnO₆ octahedron, angles 74 to 106°]", "Se1, Se2 and Se3": "3 O at 1.68 to 1.76 Å [SeO₃ trigonal pyramid]", "O1, O4 and O5": "1 Se at 1.68 to 1.73 Å, 1 Mn at 1.96 to 2.14 Å (Se–O–Mn 132 to 137°) and 1 K at 2.85 to 2.88 Å", "O2": "1 Se at 1.76 Å and 2 Mn at 1.96 and 2.31 Å", "O3, O6, O7, O8 and O9": "1 Se at 1.69 to 1.72 Å and 2 Mn at 2.14 to 2.24 Å"}, "shortest_distances_of_other_pairs_Å": {"Mn–Mn": 3.3, "K–Mn": 3.81}, "lowest_mixture_of_other_formulas": [{"formula": "Mn3O(SeO3)3", "space_group": "C2/m", "share_of_atoms": 0.8, "formation_energy_eV_per_atom": -1.445, "structure_is_from": "the Materials Project"}, {"formula": "K2Mn(SeO3)2", "space_group": "R-3m", "share_of_atoms": 0.183, "formation_energy_eV_per_atom": -1.605}, {"formula": "Se", "share_of_atoms": 0.017}], "energy_above_that_mixture_meV_per_atom": -7}, "notes_on_the_results": {"notes": ["Through their 6 O, Mn1 and Mn3 each share edges with 2 Mn, and corners with 6 Se. Through its 6 O, Mn2 shares edges with 3 Mn, and corners with 6 Se. Through its 3 O, each Se shares corners with 5 Mn. That count leaves out K.", "The relaxed crystal is itself among the listed phases, one from the Materials Project, and the Materials Project or the COD lists a sample in its space group.", "Occupations of the d shells' natural orbitals, out of 1 for each spin, with U = 1.7 eV on Mn: Mn1, majority 1.00, 0.99 × 3, 0.48 and minority 0.23, 0.13, 0.08, 0.06, 0.05; Mn2, majority 1.00 × 2, 0.99, 0.98 × 2 and minority 0.09, 0.08, 0.03 × 2, 0.02; Mn3, majority 1.00 × 3, 0.99, 0.98 and minority 0.09, 0.08, 0.03 × 2, 0.02.", "The electrons with a U may settle in several states, and this is the lowest that a search found in this cell.", "The band gap is direct, at the zone-boundary point k = (1, 0, −0.5). Here k is in the reciprocal axes of the conventional cell."]}, "run_times": {"relaxation_and_ground_state": ["The learned potential PET-OMat, first guess at the structure, which DFT may not use (60 atoms): 18 s on 4 vCPUs (Intel Xeon).", "r²SCAN+U single point, 2 runs (60 atoms, 18 k-points, spin-polarised): 4 s each on one H100 GPU.", "r²SCAN+U single point, 5 runs (60 atoms, spin-polarised): from 20 s (9 k-points, light settings) to 2.7 min (50 k-points) on 16 vCPUs (AMD EPYC), summing to 7.7 min.", "r²SCAN+U single point (60 atoms, 50 k-points, spin-polarised): 2.5 min on 4 vCPUs (AMD EPYC 9R45).", "r²SCAN+U search for the lowest filling of the orbitals, 2 runs (60 atoms, 4 k-points, spin-polarised, light settings): 71 s to 7.0 min each on 4 vCPUs (Intel Xeon).", "r²SCAN+U relaxation (60 atoms, 24 k-points, spin-polarised, 9 steps): 8 s on one H100 GPU.", "r²SCAN+U single point, 75 runs (spin-polarised, light settings): from 26 s to 2.9 min (both of those: 60 atoms, 24 k-points) on 16 vCPUs, summing to 1.9 h.", "r²SCAN+U single point with band energies (60 atoms, 50 k-points, bands at 68 k-points, spin-polarised): 11 s on one H100 GPU.", "r²SCAN+U single point with band energies (60 atoms, 50 k-points, bands at 23 k-points, spin-polarised): 2.9 min on 16 vCPUs (AMD EPYC).", "Together these used 35 vCPU-hours and 26 s of an H100."]}}